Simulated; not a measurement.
{"formula": "AgIrTe2", "space_group": "R-3m", "property": "refractive index and optical absorption", "method": {"name": "r²SCAN+rVV10 by independent particles, moved to HSE06's gap, without excitons, local fields, phonons or spin–orbit coupling", "program": "dft", "known_error": "In our tests on 54 crystals with direct gaps over 1.2 eV, it missed the refractive index measured below the gap by 3% on average, while Abbe numbers were about a quarter too high, and absorption near the edge was often only half the measured."}, "notes": ["If p, d or f levels of Ir and Te form a band edge, spin–orbit coupling mixes them, which can brighten a weak or forbidden transition, though not one that parity forbids.", "The onsets share the error of HSE06's gap. In our tests on nine compounds of Pd, Pt or Ir without moments, none an oxide, fluoride or chloride, HSE06 missed the measured gap by 0.3 eV on average, either way.", "Coordinates of k are in the reciprocal axes of the conventional cell.", "The remaining notes are on the crystal's structure and ground state.", "r²SCAN+rVV10 puts Cu's and Ag's filled d levels too high, so such a compound's gap is typically 0.6 to 1.1 eV too narrow, and can close.", "With spin–orbit coupling a gap in r²SCAN+rVV10 is usually too narrow, so it needn't be nearer the real one than the gap without."], "caution": "Some of these results are doubtful; see the notes after them.", "values": {"refractive_index_at_long_wavelengths": 3.43, "electronic_permittivity": 11.8, "refractive_index_at_589_nm": 3.97, "refractive_index_at_589_nm_by_polarisation": {"across c": 4.1, "along c": 3.76}, "birefringence_at_long_wavelengths": 0.024, "birefringence_at_589_nm": 0.342, "abbe_number": null, "onset_of_direct_absorption_at_1_per_μm_eV": 1.67, "onset_above_band_gap_eV": 0.97, "onset_of_direct_absorption_at_10_per_μm_eV": 1.8, "direct_absorption_at_589_nm_per_μm": 24, "efficiency_of_an_ideal_solar_cell_0.5_μm_thick_by_direct_absorption_percent": 8.6}, "structure": {"cell": {"a": 3.979, "c": 23.842}, "sites": [["Ag", "3a", 0, 0, 0], ["Ir", "3b", 0, 0, 0.5], ["Te", "6c", 0, 0, 0.1111]], "relaxed_in": "r²SCAN+rVV10", "starting_structure": "a calculated one from the Alexandria database"}, "ground_state": {"method": "r²SCAN+rVV10", "program": "dft", "energy_above_hull_meV_per_atom": 154, "magnetic_order": "none"}, "notes_on_the_results": {"notes": ["Every transition is moved up by 0.53 eV, which makes the least direct gap 1.67 eV, as in HSE06. The band gap in HSE06 is 0.70 eV, and without phonons nothing is absorbed between the two.", "The transition across r²SCAN+rVV10's least direct gap, at a point near k = (0.02, 0.26, 0.84), is weak: its Kane energy 2|p|²/m is 0.95 eV, as a mean over polarisations (0.98 across c and 0.87 along c). The first transition at that point whose mean Kane energy is 1 eV or more lies 0.10 eV higher.", "Up to 9 eV, the mean ε₂, smoothed by 0.1 eV, has peaks of 15 at 3.0 eV and 8.7 at 5.9 eV.", "Light of 589 nm lies above the direct gap, so the index there is the real part of a complex one, which we haven't tested and which can change fast with the wavelength. The mean index doesn't rise from 656 nm to 486, where it is 4.52 and 4.00, so it has no Abbe number.", "Sunlight (AM1.5G) offers 60.6 mA/cm² above the band gap of 0.70 eV, of which a film 500 nm thick on a mirror, with no reflection at its front, absorbs 23.5 by direct transitions. With only the radiative loss of a perfect absorber with that gap, a film's efficiency would be 8.6%. With so indirect a gap a real film also absorbs with a phonon's help, as silicon does, and could be far more efficient.", "Spin–orbit coupling, which is left out, narrows the least direct gap by 0.20 eV, and may move the onsets by as much. A solar cell's efficiency could be far from this one."]}, "run_times": {"this_property": ["HSE06 single point with band energies (4 atoms, 196 k-points, bands at 3 k-points): 14 s on 16 vCPUs (AMD EPYC).", "HSE06 single point (4 atoms, 196 k-points): 8 s on 16 vCPUs (AMD EPYC).", "r²SCAN+rVV10 single point with independent-particle optics (4 atoms, 392 k-points, 60 bands, k·p interpolation between the k-points): 33 s on 4 vCPUs (Intel Xeon).", "r²SCAN+rVV10 single point with independent-particle optics (4 atoms, 392 k-points, 1 k-point for the optics, 12 empty bands): 22 s on 4 vCPUs (Intel Xeon).", "Together these used 9.5 vCPU-minutes."]}}